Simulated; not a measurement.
{"title": "H₂O breaking the last Si–N back bond of (*N)SiF₃, on β-Si₃N₄(0001) with 6.0 OH and 6.0 NH per nm² (after 2 HF)", "sort": "cleavage of the last back bond", "process": "chemical etching, by neutral molecules or atoms in a vacuum, with no ions, light or solvent", "equation": "(*N)SiF₃ + H₂O(g) → *NH + SiF₃(OH)(g)", "notation": "A star marks an atom that is bound to the rest of the solid, a dot a dangling bond, and (g) one molecule or atom in the gas.", "surface": "β-Si₃N₄(0001) with 6.0 OH and 6.0 NH per nm². On the reacting Si atom, F took the place of OH. The surface had already been through (*N)₂(*NH)SiF + HF(g) → (*N)₂SiF₂···*NH₂. Then came (*N)₂SiF₂ + HF(g) → (*N)SiF₃ + *NH. Each earlier step gave the lowest such product that a search found, whatever its barrier.", "molecules": ["H₂O, water"], "series": [{"series": "A molecule breaks one of a surface atom's bonds (the proton's relay: none; the surface: β-Si₃N₄(0001) with 6.0 OH and 6.0 NH per nm²; the site: 1; the bond: to *N (a back bond); the atom's end groups: F₃; the atom's bonds to the solid: 1; the earlier steps: 2 × HF)", "what_changes": "the etchant", "here": "H₂O"}, {"series": "A molecule breaks one of a surface atom's bonds (the etchant: H₂O; the proton's relay: none; the atom's end groups: F₃; the atom's bonds to the solid: 1; the earlier steps: 2 × HF; the kind of bond: one to the solid)", "what_changes": "the surface and its site", "here": "β-Si₃N₄(0001) with 6.0 OH and 6.0 NH per nm²; site 1; (*N)SiF₃; bond to *N (a back bond)"}, {"series": "A molecule breaks one of a surface atom's bonds (the etchant: H₂O; the proton's relay: none; the surface: β-Si₃N₄(0001) with 6.0 OH and 6.0 NH per nm²; the site: 1; the atom's end groups at first: F; the kind of bond: one to the solid; the earlier steps' gas: HF)", "what_changes": "the number of earlier steps on that atom, and where an atom has unlike bonds the one that breaks", "here": "2, (*N)SiF₃, bond to *N (a back bond)"}], "method": {"slab": "The slab was cut from the bulk crystal, with five atomic planes. Its lowest layers are held at the bulk's places, and their cut bonds are capped with H. Its top was annealed with the learned potential PET-MAD-S 1.6, and r²SCAN+rVV10 then chose among several forms. For this record DFT relaxed all but the 60 held atoms of the slab's 153 (Si₄₅N₆₀H₃₇O₈F₃), in a periodic cell of 13.16 by 13.16 Å at 120° (1.50 nm²) that is 25 Å high. The cell's sides and the held atoms' places were set beforehand, with our DFT code, another plane-wave PAW code.", "dft": "Plane-wave PAW DFT in VASP 6.6.1, with a cutoff of 500 eV, the Γ point alone, Gaussian smearing of 0.01 eV and a dipole correction. Each gas is one molecule in a box, at the same cutoff. The PAW datasets are VASP's F_GW_new, H_GW, N_GW_new, O_GW_new and Si, whose projectors are applied in real space on slabs. Structures were converged on r²SCAN+rVV10's own forces, to 0.03 eV/Å unless a doubt says otherwise, by our optimiser, in which a learned potential only chooses the next point. Each energy is then a single point from a fresh start, with its total moment held at a whole number. Where a closed shell on a slab had orbitals that polarise easily, or a narrow gap, a start with opposed moments was tried too, and a triplet if that won, if the gap was narrow or, in r²SCAN+rVV10, if one atom had filled and empty levels close together. A molecule with a small gap was tried at other total moments. Other methods began from r²SCAN+rVV10's moments, and on a slab kept an open shell's total. The lowest state is given, and that search can miss a lower one. The values in HSE06-D3(BJ), rev-vdW-DF2 and RPBE are such single points on r²SCAN+rVV10's structures, and not those methods' own minima or saddles. RPBE has no dispersion term, so can put a state that dispersion binds, as it does a large adsorbed molecule, far too high. Short launches in RPBE start each run, seed its spins, and print the charges of r²SCAN+rVV10's orbitals, which they then hold still. Their energies and forces, of which VASP can warn, aren't used. HSE06's exact exchange is on VASP's coarser grid (PRECFOCK = Fast), which by an estimate puts about 1% of such cases off by 0.02 to 0.05 eV, or over 10% of a small value.", "search": "Paths were searched with the potential PET-MAD (PET-MAD-S 1.6, learned from r²SCAN without spin), with D3(BJ) added. From 1 choice of reacting atoms it relaxed 167 poses with the bonds half made, tried to climb from 17 of them to saddles, and drove the bonds from 16 other starts, and found 29 paths, repeats included. 6 of the lowest paths were then tried in DFT. The record gives one that runs downhill from the gas if there is one, and otherwise the lowest, preferring those without side reactions. Each saddle has a negative curvature in DFT, and was followed down on both sides. A lower path, or another reaction altogether, may exist. Any barrier between the gas and the path's start wasn't searched for in DFT. Beside those counts, a second search from 30 new starts, with another learned potential, offered DFT two further paths. The lowest product was also sought by a second search, from new starts. Adsorbed forms were then sought again, by 268 relaxations on PET-MAD, this time also keeping those in which a proton passes to a base. DFT relaxed 1 of the new forms. That further search for adsorbed forms also began on N and O atoms within 5.8 Å of the reacting atom, as it did in only a few like steps.", "clusters": "A value “on a cluster” is the slab's in HSE06-D3(BJ), plus the named method's less HSE06-D3(BJ)'s on H8F3NOSi3, which is cut from each structure around the reacting atoms, with H on its 6 cut bonds. A gas is its own cluster. Those runs are PySCF's, all-electron and scalar-relativistic (X2C), with density fitting and no counterpoise correction. The functionals are in x2c-TZVPPall with added diffuse functions, and the VV10 and rVV10 terms are evaluated on densities that were converged without them. CCSD(T) is on restricted Hartree–Fock orbitals in x2c-TZVPPall, with a frozen core, and without the empty natural orbitals that MP2 and HSE06 hardly fill. MP2 adds those orbitals and the step to x2c-QZVPPall with diffuse functions, without extrapolating. Whatever the cluster leaves out, such as most of a molecule's binding by dispersion, stays the hybrid's. As a test of the cut, the change from r²SCAN+rVV10 to HSE06-D3(BJ) in the barrier differs by 0.00 eV between cluster and slab, or 0% of that value. In six steps of deposition, ωB97M-V's values on a cluster lay a mean 0.07 eV (6%) from its values on the whole slab in our DFT code, mostly binding more, and 0.19 eV (25%) for one adsorption.", "zero_point_terms": "They are harmonic, from the vibrations of 10 atoms at and around the reacting bonds, with all the others held. DFT's are from central differences of 0.03 Å, which soften the turning of an X–H, so that a free H₂'s or HF's reads up to about 200i cm⁻¹. "}, "known_errors": ["Where 17 saddles from the same search were set against experiments, mostly for small molecules on silicon and metals, r²SCAN+rVV10's energy from the gas was off by 0.38 eV on average (70% of their mean size), and too low in 16. Against seven measured activation energies of eliminations from silanes, halodisilanes and germanes in the gas, r²SCAN+rVV10 with zero-point terms was off by 0.18 eV on average (8%), and missed our mark on the changes between like reactions (0.28 eV off, or about 100% of their mean size). On those molecules ωB97M-V (7%) and CCSD(T) (5%) met our marks. The highest step of one atom's removal didn't predict the measured activation energies of eight whole etches of Si and SiO₂, and missed our mark. Three of those, all by halogens or their atoms, had a stage for which no path to a stable product was found, and the other five were off by 0.8 eV on average (about 80%). These checks, and any counts of repeated searches, are from calculations in our DFT code, another code. The quickest 26 of 28 steps that were searched afresh in both codes had the same sort of outcome, though in one a search found only a part of the path. Their r²SCAN+rVV10 barriers and other energies differed by a mean 0.018 eV (under 2%), and by at most 0.05 eV but for two reaction energies (0.13 and 0.28 eV), whose searches probably found different products. The other 2 weren't compared.", "In a random 44 steps with a whole barrier, a harder search from another seed moved that by a mean 0.04 eV (3%), and lowered no highest saddle by over 0.05 eV, but in two it found only a barrier 0.3 or 0.5 eV (5 or 48%) higher. Of eight with a partial or stray path, it lowered one by 1.05 eV (75% of those barriers' mean). Of 11 with no barrier, it gave a saddle in one. ", "Energies are electronic ones, extrapolated to no smearing, with no zero-point, thermal or entropy terms and no spin–orbit coupling. They hold for this slab and coverage, and the slab's size wasn't varied for this case.", "A lower adsorbed form may still lie nearby. ", "A surface that earlier steps prepared may not be in its lowest form. "], "reacting_bonds": {"mechanism_searched": "The reacting Si atom gains OH, and the N atom from which it parts gains H.", "site_and_mechanism": "directly", "bonds_to_form": ["Si85–O154", "N94–H155"], "bonds_to_break": ["O154–H155", "Si85–N94"]}, "outcome": "Two saddles were found on the path.", "values": [{"quantity": "barrier", "definition": "The energy of saddle 1 less that of the adsorbed complex. It's the path's largest rise from a minimum to a later saddle. The path itself starts 0.21 eV above the latter, and no barrier between those two was calculated.", "eV": {"r²SCAN+rVV10": 1.44, "CCSD(T) on a cluster": 1.71, "HSE06-D3(BJ)": 1.55, "rev-vdW-DF2": 1.41, "RPBE": 1.61, "ωB97M-V on a cluster": 1.63}, "agreement": "The slab's 3 methods with dispersion span 0.14 eV, or 10% of r²SCAN+rVV10's value.", "zero_point_term_to_add_eV": {"r²SCAN+rVV10": -0.08}}, {"quantity": "saddle's energy from the gas", "definition": "The energy of saddle 1 less that of the reactants apart. It's negative where the saddle lies below the gas's level.", "eV": {"r²SCAN+rVV10": 0.81, "CCSD(T) on a cluster": 1.16, "HSE06-D3(BJ)": 0.99, "rev-vdW-DF2": 0.84, "RPBE": 1.46, "ωB97M-V on a cluster": 1.07}, "agreement": "The slab's 3 methods with dispersion agree on the sign, and span 0.18 eV, or 22% of r²SCAN+rVV10's value. RPBE, without dispersion, has the same sign as r²SCAN+rVV10.", "zero_point_term_to_add_eV": {"r²SCAN+rVV10": 0.02}}, {"quantity": "reverse barrier", "definition": "The energy of saddle 1 less that of the path's end. It's the largest such rise on the way back from the path's end.", "eV": {"r²SCAN+rVV10": 1.96, "CCSD(T) on a cluster": 2.25, "HSE06-D3(BJ)": 2.09, "rev-vdW-DF2": 1.92, "RPBE": 2.41, "ωB97M-V on a cluster": 2.15}, "agreement": "The slab's 3 methods with dispersion span 0.17 eV, or 9% of r²SCAN+rVV10's value.", "zero_point_term_to_add_eV": {"r²SCAN+rVV10": -0.09}}, {"quantity": "adsorption energy", "definition": "The energy of the adsorbed complex less that of the reactants apart. It's negative where the gas binds, before it reacts. Only places near the reacting sites were searched.", "eV": {"r²SCAN+rVV10": -0.63, "CCSD(T) on a cluster": -0.55, "HSE06-D3(BJ)": -0.56, "rev-vdW-DF2": -0.57, "RPBE": -0.15, "ωB97M-V on a cluster": -0.56}, "agreement": "The slab's 3 methods with dispersion agree on the sign, and span 0.07 eV, or 11% of r²SCAN+rVV10's value. RPBE, without dispersion, has the same sign as r²SCAN+rVV10.", "zero_point_term_to_add_eV": {"r²SCAN+rVV10": 0.1}}, {"quantity": "reaction energy", "definition": "The energy of the products apart less that of the reactants apart. It's negative where the step releases energy. The surface after was relaxed from this path's end, and may not be in its lowest form.", "eV": {"r²SCAN+rVV10": -0.37, "CCSD(T) on a cluster": -0.36, "HSE06-D3(BJ)": -0.33, "rev-vdW-DF2": -0.38, "RPBE": -0.79, "ωB97M-V on a cluster": -0.34}, "agreement": "The slab's 3 methods with dispersion agree on the sign, and span 0.05 eV, or 14% of r²SCAN+rVV10's value. RPBE, without dispersion, has the same sign as r²SCAN+rVV10.", "zero_point_term_to_add_eV": {"r²SCAN+rVV10": 0.05}}, {"quantity": "reaction energy before anything leaves", "definition": "The energy of the path's end less that of the reactants apart.", "eV": {"r²SCAN+rVV10": -1.15, "CCSD(T) on a cluster": -1.09, "HSE06-D3(BJ)": -1.1, "rev-vdW-DF2": -1.08, "RPBE": -0.95, "ωB97M-V on a cluster": -1.08}, "agreement": "The slab's 3 methods with dispersion agree on the sign, and span 0.07 eV, or 6% of r²SCAN+rVV10's value. RPBE, without dispersion, has the same sign as r²SCAN+rVV10.", "zero_point_term_to_add_eV": {"r²SCAN+rVV10": 0.1}}, {"quantity": "desorption energy of what leaves", "definition": "The energy of the products apart less that of the path's end. It includes the surface's relaxation afterwards, and no barrier to it was searched for.", "eV": {"r²SCAN+rVV10": 0.78, "CCSD(T) on a cluster": 0.73, "HSE06-D3(BJ)": 0.77, "rev-vdW-DF2": 0.7, "RPBE": 0.15, "ωB97M-V on a cluster": 0.74}, "agreement": "The slab's 3 methods with dispersion agree on the sign, and span 0.08 eV, or 10% of r²SCAN+rVV10's value. RPBE, without dispersion, has the same sign as r²SCAN+rVV10.", "zero_point_term_to_add_eV": {"r²SCAN+rVV10": -0.06}}], "rate_constants": {"about": "log₁₀ of rates in s⁻¹ over one saddle at one site, by harmonic transition-state theory. Each takes its method's energies, and r²SCAN+rVV10's quantum vibrations of the atoms that the zero-point terms cover, with those under 50 cm⁻¹ raised to that. The spread is that of the methods with dispersion. It isn't the whole error, since tunnelling, other paths, anharmonic motion and the other atoms' entropy are left out. None is given where a barrier is too low for the theory, or from a molecule that the method binds by under 3kT. They haven't been checked against measurements, and aren't rates of growth or etching.", "tables": [{"of": "From the gas over saddle 1. It's for a free site and an ideal gas at 1 Torr, and holds while adsorbed molecules mostly desorb again. None is given where they would mostly fill the site.", "rates": [{"celsius": 25, "log10_per_second": {"r²SCAN+rVV10": -12.0, "CCSD(T) on a cluster": -17.8, "HSE06-D3(BJ)": -14.9, "rev-vdW-DF2": -12.4, "RPBE": -22.9, "ωB97M-V on a cluster": -16.3}, "spread_in_decades": 5.8}, {"celsius": 250, "log10_per_second": {"r²SCAN+rVV10": -6.2, "CCSD(T) on a cluster": -9.5, "HSE06-D3(BJ)": -7.9, "rev-vdW-DF2": -6.5, "RPBE": -12.5, "ωB97M-V on a cluster": -8.7}, "spread_in_decades": 3.3}, {"celsius": 600, "log10_per_second": {"r²SCAN+rVV10": -3.0, "CCSD(T) on a cluster": -5.0, "HSE06-D3(BJ)": -4.0, "rev-vdW-DF2": -3.2, "RPBE": -6.8, "ωB97M-V on a cluster": -4.5}, "spread_in_decades": 2.0}]}, {"of": "From the adsorbed complex over saddle 1. The molecule can desorb instead, so this doesn't rank gases by how readily they react.", "rates": [{"celsius": 25, "log10_per_second": {"r²SCAN+rVV10": -11.1, "CCSD(T) on a cluster": -15.6, "HSE06-D3(BJ)": -12.8, "rev-vdW-DF2": -10.6, "RPBE": null, "ωB97M-V on a cluster": -14.2}, "spread_in_decades": 5.0}, {"celsius": 250, "log10_per_second": {"r²SCAN+rVV10": -1.3, "CCSD(T) on a cluster": -3.9, "HSE06-D3(BJ)": -2.3, "rev-vdW-DF2": -1.0, "RPBE": null, "ωB97M-V on a cluster": -3.1}, "spread_in_decades": 2.9}, {"celsius": 600, "log10_per_second": {"r²SCAN+rVV10": 3.8, "CCSD(T) on a cluster": 2.3, "HSE06-D3(BJ)": 3.2, "rev-vdW-DF2": 4.0, "RPBE": null, "ωB97M-V on a cluster": 2.8}, "spread_in_decades": 1.7}]}, {"of": "Backwards from the path's end over saddle 1. The molecule can desorb instead, so this doesn't rank gases by how readily they react.", "rates": [{"celsius": 25, "log10_per_second": {"r²SCAN+rVV10": -20.1, "CCSD(T) on a cluster": -25.0, "HSE06-D3(BJ)": -22.4, "rev-vdW-DF2": -19.5, "RPBE": -27.7, "ωB97M-V on a cluster": -23.3}, "spread_in_decades": 5.5}, {"celsius": 250, "log10_per_second": {"r²SCAN+rVV10": -6.5, "CCSD(T) on a cluster": -9.3, "HSE06-D3(BJ)": -7.8, "rev-vdW-DF2": -6.2, "RPBE": null, "ωB97M-V on a cluster": -8.3}, "spread_in_decades": 3.1}, {"celsius": 600, "log10_per_second": {"r²SCAN+rVV10": 0.7, "CCSD(T) on a cluster": -0.9, "HSE06-D3(BJ)": 0.0, "rev-vdW-DF2": 1.0, "RPBE": null, "ωB97M-V on a cluster": -0.3}, "spread_in_decades": 1.9}]}]}, "notes": ["A separate search over sites and conformers found no product of this equation alone that lies more than 0.05 eV below this path's."], "states": {"about": "All of these are r²SCAN+rVV10's, unless a key names another method. An atom's number is its place in the cell, and a bonded neighbour is any atom within about 1.3 times the sum of the covalent radii, which at a saddle can be a mere contact. Energies count from the surface before the step, with any arriving gas far away. An imaginary wavenumber is from DFT's curvature along a direction that the optimiser's model gave, so its size is roughly a lower limit. Stiff vibrations are the harmonic ones above 1300 cm⁻¹, of the atoms around the reacting bonds alone. A slab's gap and edges are those of the whole thin slab at its k-points, surface states and underside included, so they aren't the material's own. Where a molecule has no bound empty level, its LUMO is a state of its box. The dipole is the whole cell's, and is positive where its positive end is on top. Bader's charges are from VASP's smooth valence density, in basins that critic2 found, and in tests lay up to 0.23 e from those of our DFT code (about 6% of Si's, and 10% of H's). ", "in_order": [{"state": "the surface before the step", "is": "a minimum", "lengths_Å": {"Si85–N94": 1.71}, "bonded_neighbours_Å": {"Si85": "F149 1.57, F150 1.57, F152 1.59, N94 1.71", "N94": "Si85 1.71, Si91 1.75, Si88 1.76"}, "bader_charges_e": {"Si85": 3.24, "N94": -2.3}, "gap_eV": {"r²SCAN+rVV10": 4.61, "HSE06-D3(BJ)": 5.02}, "band_edges_from_the_vacuum_eV": {"r²SCAN+rVV10": {"highest_filled": -6.47, "lowest_empty": -1.86}, "HSE06-D3(BJ)": {"highest_filled": -7.11, "lowest_empty": -2.1}}, "dipole_e_Å": -1.09}, {"state": "the arriving gas", "is": "a molecule of H₂O", "lengths_Å": {"O154–H155": 0.96}, "stiff_vibrations_per_cm": [1629, 3778, 3882], "bonded_neighbours_Å": {"O154": "H155 0.96, H156 0.96", "H155": "O154 0.96"}, "bader_charges_e": {"O154": -1.25, "H155": 0.62}, "homo_lumo_gap_eV": {"r²SCAN+rVV10": 7.19, "HSE06-D3(BJ)": 7.95}}, {"state": "the adsorbed complex", "is": "a minimum off the path, the lowest that was found with the gas whole, which may lie at another site", "energy_eV": -0.63, "lengths_Å": {"O154–H155": 0.96, "H156–O139": 1.88, "O154–H127": 1.92}, "stiff_vibrations_per_cm": [1593, 3573, 3830], "bonded_neighbours_Å": {"H127": "N103 1.02", "O139": "H142 0.98, Si90 1.64", "O154": "H155 0.96, H156 0.97", "H155": "O154 0.96", "H156": "O154 0.97"}, "bader_charges_e": {"H127": 0.52, "O139": -1.49, "O154": -1.31, "H155": 0.65, "H156": 0.67, "sum over the atoms from the gas": 0.01}, "gap_eV": {"r²SCAN+rVV10": 4.61, "HSE06-D3(BJ)": 5.05}, "dipole_e_Å": -0.87}, {"state": "the path's start", "is": "a minimum", "energy_eV": -0.42, "lengths_Å": {"Si85–O154": 2.03, "N94–H155": 2.72, "O154–H155": 0.97, "Si85–N94": 1.75}}, {"state": "saddle 1", "is": "a saddle", "energy_eV": 0.81, "lengths_Å": {"Si85–O154": 1.79, "N94–H155": 1.26, "O154–H155": 1.3, "Si85–N94": 1.88}, "angles_deg": {"H155–O154–Si85": 74, "N94–Si85–O154": 80, "O154–H155–N94": 134, "Si85–N94–H155": 71}, "imaginary_wavenumber_per_cm": 1069, "stiff_vibrations_per_cm": [1460, 1816, 3738], "bonded_neighbours_Å": {"Si85": "F149 1.60, F152 1.60, F150 1.66, O154 1.79, N94 1.88, H155 1.90", "N94": "H155 1.26, Si91 1.79, Si88 1.79, Si85 1.88", "O154": "H156 0.97, Si85 1.79", "H155": "N94 1.26, Si85 1.90"}, "bader_charges_e": {"Si85": 3.25, "N94": -2.15, "O154": -1.36, "H155": 0.53}, "gap_eV": {"r²SCAN+rVV10": 4.61, "HSE06-D3(BJ)": 5.01}, "dipole_e_Å": -1.12}, {"state": "intermediate 1", "is": "a minimum", "energy_eV": 0.54, "lengths_Å": {"Si85–O154": 1.68, "N94–H155": 1.04, "O154–H155": 1.94, "Si85–N94": 1.97}}, {"state": "saddle 2", "is": "a saddle", "energy_eV": 0.58, "lengths_Å": {"Si85–O154": 1.65, "N94–H155": 1.04, "O154–H155": 1.99, "Si85–N94": 2.24}, "angles_deg": {"H155–O154–Si85": 77, "N94–Si85–O154": 81, "O154–H155–N94": 112, "Si85–N94–H155": 80}, "stiff_vibrations_per_cm": [3220, 3695], "bonded_neighbours_Å": {"Si85": "F152 1.59, F149 1.61, F150 1.66, O154 1.65, N94 2.24", "N94": "H155 1.04, Si88 1.80, Si91 1.80, Si85 2.24", "O154": "H156 0.97, Si85 1.65", "H155": "N94 1.04"}, "bader_charges_e": {"Si85": 3.22, "N94": -1.97, "O154": -1.46, "H155": 0.47}, "gap_eV": {"r²SCAN+rVV10": 4.64, "HSE06-D3(BJ)": 5.01}, "dipole_e_Å": -1.31}, {"state": "the path's end", "is": "a minimum", "energy_eV": -1.15, "lengths_Å": {"Si85–O154": 1.58, "N94–H155": 1.01, "O154–H155": 3.15, "Si85–N94": 3.97}, "stiff_vibrations_per_cm": [3223, 3556], "bonded_neighbours_Å": {"Si85": "F152 1.57, F149 1.57, F150 1.59, O154 1.58", "N94": "H155 1.01, Si91 1.70, Si88 1.71", "O154": "H156 0.99, Si85 1.58", "H155": "N94 1.01"}, "bader_charges_e": {"Si85": 3.27, "N94": -2.02, "O154": -1.52, "H155": 0.48}, "gap_eV": {"r²SCAN+rVV10": 4.65, "HSE06-D3(BJ)": 5.02}, "dipole_e_Å": -1.09}, {"state": "the surface after the step", "is": "a minimum", "lengths_Å": {"N94–H155": 1.01}, "stiff_vibrations_per_cm": [3558], "bonded_neighbours_Å": {"N94": "H155 1.01, Si91 1.70, Si88 1.70", "H155": "N94 1.01"}, "bader_charges_e": {"N94": -2.0, "H155": 0.46}, "gap_eV": {"r²SCAN+rVV10": 4.64, "HSE06-D3(BJ)": 5.05}, "band_edges_from_the_vacuum_eV": {"r²SCAN+rVV10": {"highest_filled": -6.17, "lowest_empty": -1.53}, "HSE06-D3(BJ)": {"highest_filled": -6.8, "lowest_empty": -1.75}}, "dipole_e_Å": -0.85}, {"state": "the leaving gas", "is": "a molecule of SiHOF₃", "lengths_Å": {"Si85–O154": 1.6}, "stiff_vibrations_per_cm": [3871], "bonded_neighbours_Å": {"Si85": "F149 1.56, F152 1.57, F150 1.57, O154 1.60", "O154": "H156 0.96, Si85 1.60"}, "bader_charges_e": {"Si85": 3.28, "O154": -1.44}, "homo_lumo_gap_eV": {"r²SCAN+rVV10": 8.53, "HSE06-D3(BJ)": 9.32}}]}, "structures": {"about": "Positions in Å of the reacting groups and the atoms that hold them, with the vacuum along +z. The minima and saddles are r²SCAN+rVV10's. The slab is periodic in its plane, so two bonded atoms may be printed a cell apart.", "the path's start": "Si85 2.08 2.99 15.00; Si88 3.95 4.05 13.06; Si91 1.17 5.15 13.06; N94 2.27 3.91 13.53; F149 0.67 2.82 15.71; F150 2.11 1.46 14.38; F152 3.44 2.74 15.81; O154 2.12 4.70 16.09; H155 2.95 5.15 15.86; H156 1.37 5.24 15.75", "saddle 1": "Si85 2.08 2.89 15.20; Si88 4.02 4.05 13.10; Si91 1.13 5.17 13.07; N94 2.35 4.05 13.74; F149 0.65 2.53 15.82; F150 2.10 1.51 14.28; F152 3.46 2.47 15.89; O154 2.14 4.47 16.05; H155 2.43 4.71 14.80; H156 1.25 4.83 16.16", "saddle 2": "Si85 1.91 2.64 15.43; Si88 4.01 4.03 13.09; Si91 1.12 5.18 13.08; N94 2.35 4.05 13.75; F149 0.56 1.86 15.86; F150 2.20 1.52 14.25; F152 3.26 2.30 16.19; O154 1.61 4.06 16.21; H155 2.55 4.66 14.56; H156 0.81 4.53 15.94", "the path's end": "Si85 0.60 2.07 16.42; Si88 3.94 4.04 13.07; Si91 1.15 5.19 13.04; N94 2.26 3.94 13.35; F149 -0.30 0.84 16.79; F150 1.59 1.58 15.28; F152 1.51 2.40 17.66; O154 -0.34 3.25 15.95; H155 1.86 3.09 13.70; H156 -0.07 4.05 15.43"}, "notes_on_the_results": {"doubts": ["The crystal's own narrow channels run straight through the slab, to its held back. Its lowest empty level lies at its back."]}, "run_times": ["search for the lowest product with the learned potential PET-MAD and D3(BJ), 4 runs (151 to 156 atoms): 343 to 839 s each on 16 vCPUs (AMD EPYC, Intel Xeon).", "relaxations with the learned potential PET-MAD and D3(BJ) (153 atoms): 761 s on 8 vCPUs (AMD EPYC).", "search for the step's paths with the learned potential PET-MAD and D3(BJ) (156 atoms): 5,965 s on 16 vCPUs (AMD EPYC).", "starts for a second search with the learned potential PET-MAD and D3(BJ) (156 atoms): 754 s on 8 vCPUs (AMD EPYC).", "searches for saddles and their ends with a learned potential, and not DFT (156 atoms): 69 s on one shared H100.", "single points on a second search's paths with the learned potential PET-MAD and D3(BJ) (156 atoms): 168 s on 4 vCPUs (Intel Xeon).", "first guesses at the step's saddles with the learned potential PET-MAD and D3(BJ) (156 atoms): 697 s on 16 vCPUs (AMD EPYC).", "relaxations with a learned potential, and not DFT (150 atoms): 14 s on one shared H100.", "checks of the proposed structures with the learned potential PET-MAD and D3(BJ) (156 atoms): 66 s on 8 vCPUs (AMD EPYC).", "search for adsorbed complexes with the learned potential PET-MAD and D3(BJ), 2 runs (156 atoms): 939 to 1,071 s each on 16 vCPUs (AMD EPYC, Intel Xeon).", "single points of a molecule or a capped cluster in HSE06-D3(BJ), ωB97M-V, r²SCAN+rVV10, in a triple-zeta basis, in PySCF, 8 runs (3 to 16 atoms): 12 to 113 s each on 8 vCPUs (AMD EPYC, Intel Xeon).", "CCSD(T) of a molecule or a capped cluster in a triple-zeta basis, with MP2 in a quadruple-zeta one, in PySCF, 5 runs (13 to 16 atoms): 139 to 463 s each on 16 vCPUs (AMD EPYC, Intel Xeon).", "CCSD(T) of a molecule or a capped cluster in a triple-zeta basis, with MP2 in a quadruple-zeta one, in PySCF, 3 runs (3 to 10 atoms): 6 to 34 s each on 8 vCPUs (AMD EPYC, Intel Xeon)."]}